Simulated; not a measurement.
{"formula": "SrMnPF", "space_group": "P4/nmm", "property": "band gap and magnetic moments under pressure", "method": {"name": "r²SCAN, from cells of slightly less and more volume with the shape and atoms relaxed, at 0 K", "program": "dft", "known_error": "In our tests of r²SCAN on nine mostly stiff crystals without moments, the gap's dE/d ln V was on average 1.0 eV from the measured one and its dE/dP 7 meV per GPa, though a soft crystal's error per GPa can be many times that, and those tests say nothing of a magnet's slopes."}, "notes": ["The remaining notes are on the crystal's structure and ground state.", "r²SCAN can choose the wrong magnetic order, or give one to a crystal that really has none."], "caution": "The crystal's structure or ground state is in some doubt; see the notes after the results.", "values": {"gap_slope_with_pressure_meV_per_GPa": -28.6, "gap_slope_with_log_volume_eV": 1.78, "least_direct_gap_slope_with_log_volume_eV": 1.56, "log_moment_slope_with_log_volume": 0.42, "hydrostatic_bulk_modulus_GPa": 62.2}, "structure": {"origin_choice": 2, "cell": {"a": 4.038, "c": 8.968}, "sites": [["Sr", "2c", 0.25, 0.25, 0.3419], ["Mn", "2a", 0.75, 0.25, 0], ["P", "2c", 0.25, 0.25, 0.8455], ["F", "2b", 0.75, 0.25, 0.5]], "relaxed_in": "r²SCAN", "starting_structure": "a calculated one from the Materials Project"}, "ground_state": {"method": "r²SCAN", "program": "dft", "energy_above_hull_meV_per_atom": 0, "band_gap_eV": 1.0, "magnetic_order": "antiferromagnetic"}, "notes_on_the_results": {"notes": ["With 2% less and more volume (steps of 0.02 in ln V), and the shape and atoms relaxed, in the same magnetic order, the pressure changes by +1.30 and −1.19 GPa, which is a bulk modulus of 62.2 GPa. Each 1% of volume changes a by 0.30% and c by 0.41%.", "The r²SCAN gap changes by −36 meV when squeezed and by +35 meV when stretched, so dE/d ln V is 1.78 eV and dE/dP is −28.6 meV per GPa.", "The least direct gap changes by −31 meV when squeezed and by +31 meV when stretched, so its dE/d ln V is 1.56 eV and its dE/dP is −25.1 meV per GPa.", "The integral of the spin density's size, which is 1.07 μB per atom, changes by −0.85% when squeezed and by +0.82% when stretched, so d ln m/d ln V is 0.42.", "The remaining notes are on the crystal's structure and ground state.", "Without a U, the gap in r²SCAN of a compound with moments on an open d shell can be several times too narrow."]}, "run_times": {"this_property": ["r²SCAN relaxation in a fixed cell, 5 runs (8 atoms, 294 k-points, spin-polarised): from 10 s (1 step) to 16 s (3 steps) on 16 vCPUs (AMD EPYC), summing to 64 s.", "r²SCAN single point with band energies, 3 runs (8 atoms, 294 k-points, bands at 25 k-points, spin-polarised): 24 to 25 s each on 4 vCPUs (AMD EPYC), summing to 73 s.", "Together these used 22 vCPU-minutes."]}}